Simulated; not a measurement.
{"what": "The passage of one Cd atom through monolayer 1H-MoSe₂ with two neighbouring empty Se columns.", "series": ["Metals through monolayer 1H-MoSe₂ with two neighbouring empty Se columns (the metal changes)", "Cd through openings in monolayer 1H-MoSe₂ (the opening changes)"], "method": "Plane-wave PAW DFT in our DFT code, with a smooth cutoff about 450 eV, Gaussian smearing of 0.01 eV, a dipole correction and a search for lower electronic states at each minimum and top. Structures, and every value that names no other method, are from r²SCAN+rVV10 on Γ alone, at its own lattice constant. The values of HSE06+rVV10, rev-vdW-DF2, RPBE are single points at those structures, and not their own minima or saddles. HSE06's rVV10 has our DFT code's own fitted damping. RPBE has no dispersion. Each value under energies includes the change that r²SCAN+rVV10 gave on a Γ-centred 3×3 k-mesh. The periodic cell is neutral, with one guest, and the sheet free-standing, with no substrate, metal film or field. Energies are static, with no zero-point or thermal terms, and with collinear spin and no spin–orbit coupling.", "search": "The learned potential PET-MAD-S 1.6 proposed the structures: it dropped the atom on up to ten spots of each face (or of one, where they're alike) and put it at 16 random places in the sheet, all within 3.1 Å of the defect's middle, and relaxed 8 ways through, of which 1 had its minima relaxed in DFT. The minima and tops given here were then relaxed in r²SCAN+rVV10, with every atom free and the cell fixed, the tops by a climbing elastic band. The atom was also dropped into the widest channel in r²SCAN+rVV10 itself. The path is the lowest over all those hops, which may be joined through copies by symmetry. Hops that looked far lower than the highest weren't climbed. No path was tried on which the atom stays behind in place of one of the sheet's, so a lower route may exist. The landings and the path were chosen on the coarser k-mesh. In choosing the deepest minimum, one more within 0.15 eV of the lowest was also compared on the finer one.", "lab_check": "The barriers are unchecked, as we found no measured one for a metal's passage through a known opening. Against related measurements, mostly on supported sheets or bulk crystals, r²SCAN+rVV10 missed two of our marks. Taking a top under the free atom's energy plus 0.3 eV as passable, it gave 4 of 5 reported outcomes (3 of them inferred with DFT's help), but not the only one that was blocked, Au at bilayer silica. For K on graphene it gave a binding 46% (0.46 eV) stronger, and a height just over 7% lower, than those on graphite, against marks of 25% and 7%. It met our marks on 6 bond lengths in graphene's holes (1.2% off on average; 4 are EXAFS fits of N-doped carbon powders) and on adatoms' sites and magnetism (5 of 6 right, but not Co's site).", "known_errors": "The search can miss a lower path or minimum. A second one, with other random starts and twice the effort, moved 5 of 58 random cases' barriers by over 0.1 eV: one down by 0.4 eV (53%), and four up by 8 to 14%. Another learned potential led DFT to a barrier over 0.1 eV lower in 2 of 27 (by 4 to 5%), and to such a deeper minimum in 1 of 28 (by 7% of its binding). Cells about twice as large moved 10 barriers by 0.05 eV on average (1.5% of their mean, but 45% of the smallest), and their binding energies by up to 7%, though the cases that depend most on the k-mesh weren't among them. In 4 cases VASP, on the same structures, differed by up to 0.02 eV in the barrier (at most 8%) and up to 0.13 eV in the binding energy (29% of that one).", "definitions": "A minimum counts if the guest has pulled none of the sheet's atoms from its place and lies within 3.9 Å of the defect's axis, or else only where no other was found. A landing is the lowest such one that an atom dropped from that side relaxed into, which can lie within the sheet, or at which the proposed paths stopped at over 2.2 Å from the middle on that side, if the way from there has the same top. A barrier is the path's top over that landing, so it leaves out the energy to get away again afterwards. The binding energy is the free atom's and the empty sheet's, less that of the deepest minimum that counts, which needn't lie on the path. A height is over the sheet's middle plane, as that lies about the atom. The solid metal is hcp Cd.", "empty_sheet": {"cell": "Mo27Se50", "unstrained_lattice_constant_A": 3.304, "faces_are_alike": true, "widest_straight_channel_radius_to_the_nuclei_A": 2.0, "cell_moment_muB": {"r²SCAN+rVV10": 0.0, "HSE06+rVV10": 0.0, "rev-vdW-DF2": 0.0, "RPBE": 0.0}, "highest_filled_and_lowest_empty_level_from_the_upper_vacuum_eV": {"r²SCAN+rVV10": [-5.41, -4.77], "HSE06+rVV10": [-5.7, -4.52]}, "about": "This is the lowest form that was found from starts near the plain cut. One whose atoms have hopped to other sites could be lower.", "largest_move_as_the_opening_relaxed_A": 1.86}, "free_atom_moment_muB": {"r²SCAN+rVV10": 0.0, "HSE06+rVV10": 0.0, "rev-vdW-DF2": 0.0, "RPBE": 0.0}, "energies": {"barrier_from_above_eV": {"r²SCAN+rVV10": 0.95, "HSE06+rVV10": 1.06, "rev-vdW-DF2": 0.64, "RPBE": 0.2}, "binding_energy_eV": {"r²SCAN+rVV10": 1.19, "HSE06+rVV10": 1.3, "rev-vdW-DF2": 0.81, "RPBE": 0.07}, "top_over_the_free_atom_eV": {"r²SCAN+rVV10": -0.24, "HSE06+rVV10": -0.24, "rev-vdW-DF2": -0.17, "RPBE": 0.13}, "deepest_minimum_over_the_solid_metal_eV": {"r²SCAN+rVV10": 0.14}, "top_over_the_solid_metal_eV": {"r²SCAN+rVV10": 1.09}, "deepest_minimum_over_an_adatom_on_the_perfect_sheet_eV": {"r²SCAN+rVV10": -0.94, "HSE06+rVV10": -1.04, "rev-vdW-DF2": -0.64, "RPBE": -0.23}, "top_over_an_adatom_on_the_perfect_sheet_eV": {"r²SCAN+rVV10": 0.01, "HSE06+rVV10": 0.02, "rev-vdW-DF2": 0.0, "RPBE": -0.03}}, "agreement": {"barrier_from_above": "The 4 functionals span 0.86 eV (91% of r²SCAN+rVV10's value), and agree on the sign.", "binding_energy": "The 4 functionals span 1.23 eV (103% of r²SCAN+rVV10's value), and agree on the sign.", "top_over_the_free_atom": "The 4 functionals span 0.37 eV (154% of r²SCAN+rVV10's value), and differ in sign."}, "rates": {"about": "log₁₀ of the passages a second of an atom at the upper landing, by Arrhenius's law with an assumed, and not calculated, attempt frequency of 10¹³ per second. It leaves out getting away on the far side, and the atom's leaving by easier ways.", "at_100_C": {"r²SCAN+rVV10": 0.2, "HSE06+rVV10": -1.3, "rev-vdW-DF2": 4.4, "RPBE": 10.3, "spread_in_decades": 11.6}, "at_400_C": {"r²SCAN+rVV10": 5.9, "HSE06+rVV10": 5.1, "rev-vdW-DF2": 8.2, "RPBE": 11.5, "spread_in_decades": 6.4}}, "landing_from_above": {"height_A": 2.04, "nearest_neighbours_A": {"Mo": [2.74, 2.88, 2.88], "Se": [2.75]}, "guest_hirshfeld_moment_muB": 0.0, "guest_bader_charge_e": 0.38, "sheet_bonds_opened": ["Mo–Se from 2.53 to 3.74 Å"], "sheet_bonds_made": ["Mo–Se from 4.20 to 2.56 Å"], "largest_move_of_a_sheet_atom_A": 1.6, "cell_moment_muB": {"r²SCAN+rVV10": 0.0, "HSE06+rVV10": 0.0, "rev-vdW-DF2": 0.0, "RPBE": 0.0}, "highest_filled_and_lowest_empty_level_from_the_upper_vacuum_eV": {"r²SCAN+rVV10": [-5.18, -4.47], "HSE06+rVV10": [-5.45, -4.3]}}, "top_of_the_path": {"height_A": 4.45, "nearest_neighbours_A": {"Se": [3.3, 3.3]}, "guest_hirshfeld_moment_muB": 0.0, "guest_bader_charge_e": 0.12, "largest_move_of_a_sheet_atom_A": 0.01, "cell_moment_muB": {"r²SCAN+rVV10": 0.0, "HSE06+rVV10": 0.0, "rev-vdW-DF2": 0.0, "RPBE": 0.0}, "highest_filled_and_lowest_empty_level_from_the_upper_vacuum_eV": {"r²SCAN+rVV10": [-5.37, -4.75], "HSE06+rVV10": [-5.58, -4.48]}, "energy_of_bending_the_sheet_alone_eV": 0.0}, "path": {"about": "From above to below, in r²SCAN+rVV10, without the finer mesh. Energies count from the landing from above, and the images' include the smearing's entropy.", "steps": [{"minimum_eV": 0.0, "height_A": 2.04, "nearest_neighbours_A": {"Mo": [2.74, 2.88, 2.88], "Se": [2.75]}}, {"hop": "climbed", "top_eV": 0.96, "images_height_A": [2.04, 2.3, 3.24, 4.08, 4.45, 4.14, 3.47, 2.48, 1.57], "images_eV": [0.0, 0.94, 0.82, 0.87, 0.96, 0.87, 0.67, 0.23, 0.02], "images_cell_moment_muB": [0, 0, 0, 0, 0, 0, 0, 0, 0], "its_dips_relaxed": [{"minimum_eV": 0.79, "height_A": 3.61, "nearest_neighbours_A": {"Se": [3.04, 3.21]}}]}, {"minimum_eV": 0.02, "height_A": 1.57, "nearest_neighbours_A": {"Se": [2.61], "Mo": [2.63, 3.01, 3.06]}}, {"hop": "climbed", "top_eV": 0.67, "images_height_A": [1.57, 1.06, 0.51, -0.5, -1.11, -1.57], "images_eV": [0.02, 0.67, 0.53, 0.53, 0.64, 0.02], "images_cell_moment_muB": [0, 0, 0, 0, 0, 0], "its_dips_relaxed": [{"minimum_eV": 0.34, "height_A": 0.01, "nearest_neighbours_A": {"Mo": [2.72, 2.89, 2.9]}}]}, {"minimum_eV": 0.02, "height_A": -1.57, "nearest_neighbours_A": {"Se": [2.61], "Mo": [2.63, 3.01, 3.06]}}, {"hop": "a copy of another by symmetry", "top_eV": 0.96, "images_height_A": [-1.57, -2.48, -3.47, -4.14, -4.45, -4.08, -3.24, -2.3, -2.04], "images_eV": [0.02, 0.23, 0.67, 0.87, 0.96, 0.87, 0.82, 0.94, 0.0], "images_cell_moment_muB": [0, 0, 0, 0, 0, 0, 0, 0, 0], "its_dips_relaxed": [{"minimum_eV": 0.79, "height_A": -3.61, "nearest_neighbours_A": {"Se": [3.04, 3.21]}}]}, {"minimum_eV": 0.0, "height_A": -2.04, "nearest_neighbours_A": {"Mo": [2.74, 2.88, 2.88], "Se": [2.75]}}], "crosses_this_far_from_the_axis_A": 3.5}, "structures": {"about": "Cartesian positions in Å, from r²SCAN+rVV10, of the guest and of 24 of the sheet's atoms about its way.", "cell": [[14.866, 8.583, 0.0], [-14.866, 8.583, 0.0], [0.0, 0.0, 17.0]], "empty": ["Mo 2.14 -0.85 0.00", "Se 3.93 -1.35 1.68", "Se 3.93 -1.35 -1.68", "Se -3.90 1.49 1.64", "Se -3.90 1.49 -1.64", "Mo -0.38 -0.86 0.00", "Mo -2.23 2.57 0.00", "Se -2.41 4.35 1.70", "Se -2.41 4.35 -1.70", "Mo 0.11 2.32 0.00", "Se 0.83 0.56 1.72", "Se 0.83 0.56 -1.72", "Mo -0.78 5.26 0.00", "Se 0.81 4.11 1.64", "Se 0.81 4.11 -1.64", "Mo 4.16 2.47 0.00", "Mo 2.55 5.16 0.00", "Se 4.18 4.30 1.67", "Se 4.18 4.30 -1.67", "Mo -2.32 -3.28 0.00", "Mo 0.88 -3.24 0.00", "Mo -3.90 -0.42 0.00", "Se -2.21 -1.35 1.67", "Se -2.21 -1.35 -1.67"], "landing_from_above": ["Cd -0.87 0.97 2.04", "Mo 2.19 -0.79 0.03", "Se 3.98 -1.43 1.70", "Se 3.93 -1.37 -1.65", "Se -3.96 1.46 1.67", "Se -3.89 1.50 -1.61", "Mo -0.33 -0.89 -0.09", "Mo -2.27 2.56 0.09", "Se -2.47 4.38 1.73", "Se -2.43 4.32 -1.65", "Mo 0.32 2.43 0.04", "Se 2.22 1.32 1.51", "Se 0.93 0.64 -1.69", "Mo -0.82 5.28 0.04", "Se 0.78 4.26 1.71", "Se 0.75 4.18 -1.65", "Mo 4.07 2.36 0.07", "Mo 2.46 5.18 0.02", "Se 4.13 4.27 1.67", "Se 4.09 4.21 -1.62", "Mo -2.35 -3.31 -0.01", "Mo 0.85 -3.23 0.00", "Mo -3.90 -0.44 -0.01", "Se -2.20 -1.41 1.68", "Se -2.18 -1.39 -1.70"], "top_of_the_path": ["Cd 0.56 2.39 4.45", "Mo 2.14 -0.85 0.00", "Se 3.93 -1.35 1.68", "Se 3.93 -1.35 -1.68", "Se -3.90 1.49 1.64", "Se -3.90 1.49 -1.64", "Mo -0.38 -0.85 0.00", "Mo -2.23 2.56 0.01", "Se -2.42 4.35 1.70", "Se -2.41 4.35 -1.70", "Mo 0.11 2.32 0.01", "Se 0.82 0.56 1.72", "Se 0.84 0.56 -1.72", "Mo -0.79 5.26 0.00", "Se 0.81 4.11 1.64", "Se 0.82 4.11 -1.64", "Mo 4.16 2.47 0.00", "Mo 2.55 5.15 0.00", "Se 4.19 4.30 1.68", "Se 4.18 4.30 -1.67", "Mo -2.32 -3.28 0.00", "Mo 0.88 -3.24 0.00", "Mo -3.90 -0.42 0.00", "Se -2.21 -1.36 1.67", "Se -2.21 -1.36 -1.67"]}, "run_times": ["relaxation with r²SCAN+rVV10 in our DFT code (3 atoms): 7 s on 8 vCPUs (AMD EPYC).", "starting structures, relaxed by the learned potential PET-MAD-S 1.6 (77 atoms): 75 s on 4 vCPUs (AMD EPYC).", "r²SCAN+rVV10 relaxations in our DFT code, with searches for lower electronic states, 26 runs (77 to 78 atoms): 185 to 1,369 s each on 16 vCPUs (AMD EPYC, AMD EPYC 9755, Intel Xeon, Intel Xeon 6975P-C).", "a search for resting places and paths, by the learned potential PET-MAD-S 1.6 (78 atoms): 880 s on 8 vCPUs (AMD EPYC).", "r²SCAN+rVV10 climbing elastic band in our DFT code, with a search for lower electronic states at its top, 2 runs (78 atoms): 832 to 2,138 s each on 16 vCPUs (AMD EPYC, Intel Xeon).", "single points in our DFT code, with searches for lower electronic states, by r²SCAN+rVV10, rev-vdW-DF2, RPBE, 5 runs (1 to 78 atoms): 18 to 1,843 s each on 16 vCPUs (AMD EPYC, AMD EPYC 9755).", "HSE06+rVV10 single point in our DFT code, started from r²SCAN+rVV10's, with searches for lower electronic states, 2 runs (78 atoms): 62 to 87 s each on one H100.", "single points in our DFT code, with searches for lower electronic states, by r²SCAN+rVV10 (77 atoms): 347 s on 16 vCPUs (AMD EPYC 9755).", "HSE06+rVV10 single point in our DFT code, started from r²SCAN+rVV10's, with searches for lower electronic states, 2 runs (1 to 77 atoms): 13 to 102 s each on one H200.", "r²SCAN+rVV10 relaxation of the solid metal in our DFT code (2 atoms): 8 s on 8 vCPUs (AMD EPYC)."]}